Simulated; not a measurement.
{"series": "Wet etching of Si(SiH₃)₃–Br, with 6 further water molecules", "what_changes": "the etchant", "about": "These values are gathered from the members' own records, and the series may have further members that aren't given here. A pair of members is compared in the methods that have both. The methods disagree on it if two put it in opposite orders, each by more than any stated margin, and it's otherwise too close to tell if one is within that margin. Signs are counted likewise. A percentage is null where the mean size is within the margin. Agreement between methods doesn't show that they're right.", "quantities": [{"quantity": "the free-energy barrier at 25 °C, in kJ/mol, as the largest rise from the separate reactants, their complex or an intermediate", "methods_and_checks": ["Each cluster is a free molecule, whose name gives the bond that breaks after a dash, or as atoms 1 and 2 of its SMILES, and one step's rate isn't a film's etch rate. The functionals' values are def2-TZVPD single points by PySCF 2.15.1, in SMD water unless another continuum is named, on B3LYP-D4's structures, which a learned potential proposed, and with B3LYP-D4's vibrations. Any CCSD(T) is Psi4 1.11's DLPNO, with MP2's correction to the basis limit and ωB97M-V's solvation. The separate reactants are the cluster alone, and the etchant with its waters, each at 1 mol/L but for water, which is pure. Every method's barrier is along the path whose top is the lowest found by ωB97M-V, though it may start from a minimum beside that path, and every method's highest free energy is on that same path, which needn't be the lowest by the other methods. These calculations missed their check against measurements. ωB97M-V's barriers are 13 kJ/mol (17%) off on average for molecules in water, and order 49 of 53 clearly different pairs rightly, but its differences are about as far off as the measured ones are large. Against films' etch rates it's 27 kJ/mol (30%) off for Si, Ge and their compounds, and 44 (54%) too low for metals' oxides. It orders only 24 of 35 clear pairs of films rightly, and wrongly makes nitride faster than silica in dilute HF, and Ge slower than Si in H₂O₂.", {"for": ["OH⁻", "H₃O⁺ (hydrolysis)"], "about": "Water's own path also runs in such a bath, so a barrier above water's doesn't mean that this etchant slows the step."}, {"for": ["H₃O⁺ (hydrolysis)"], "about": "H₃O⁺ has to stay beside the bond, and one of its own few waters attacks, so its barrier is probably higher than in a bath. "}], "members": [{"member": "water", "note": "Associative. Its record lists a doubt.", "ωB97M-V": 25.6, "PBE0-D3(BJ)": 27.6, "r²SCAN-D4": 27.3, "LC-ωPBE-D3(BJ)": 26.7, "ωB97M-V in C-PCM": 29.5}, {"member": "OH⁻", "note": "Direct. Its record lists a doubt.", "ωB97M-V": 36.7, "PBE0-D3(BJ)": 38.7, "r²SCAN-D4": 35.2, "LC-ωPBE-D3(BJ)": 42.0, "ωB97M-V in C-PCM": 33.2}, {"member": "H₃O⁺ (hydrolysis)", "note": "Associative.", "PBE0-D3(BJ)": 42.0, "r²SCAN-D4": 38.9, "LC-ωPBE-D3(BJ)": 45.2, "ωB97M-V in C-PCM": 54.3}, {"member": "HF", "note": "Associative. Its record lists a doubt.", "ωB97M-V": 33.8, "PBE0-D3(BJ)": 37.0, "r²SCAN-D4": 32.0, "LC-ωPBE-D3(BJ)": 34.8, "ωB97M-V in C-PCM": 46.6}, {"member": "F⁻", "note": "Associative. Its record lists a doubt.", "ωB97M-V": 39.9, "PBE0-D3(BJ)": 45.0, "r²SCAN-D4": 39.7, "LC-ωPBE-D3(BJ)": 47.2, "ωB97M-V in C-PCM": 39.7}, {"member": "HF₂⁻", "note": "Associative.", "ωB97M-V": 20.9, "PBE0-D3(BJ)": 31.1, "r²SCAN-D4": 27.8, "LC-ωPBE-D3(BJ)": 29.0, "ωB97M-V in C-PCM": 24.4}]}, {"quantity": "the path's highest free energy above the separate reactants at 25 °C, in kJ/mol", "methods_and_checks": ["Each cluster is a free molecule, whose name gives the bond that breaks after a dash, or as atoms 1 and 2 of its SMILES, and one step's rate isn't a film's etch rate. The functionals' values are def2-TZVPD single points by PySCF 2.15.1, in SMD water unless another continuum is named, on B3LYP-D4's structures, which a learned potential proposed, and with B3LYP-D4's vibrations. Any CCSD(T) is Psi4 1.11's DLPNO, with MP2's correction to the basis limit and ωB97M-V's solvation. The separate reactants are the cluster alone, and the etchant with its waters, each at 1 mol/L but for water, which is pure. Every method's barrier is along the path whose top is the lowest found by ωB97M-V, though it may start from a minimum beside that path, and every method's highest free energy is on that same path, which needn't be the lowest by the other methods. These calculations missed their check against measurements. ωB97M-V's barriers are 13 kJ/mol (17%) off on average for molecules in water, and order 49 of 53 clearly different pairs rightly, but its differences are about as far off as the measured ones are large. Against films' etch rates it's 27 kJ/mol (30%) off for Si, Ge and their compounds, and 44 (54%) too low for metals' oxides. It orders only 24 of 35 clear pairs of films rightly, and wrongly makes nitride faster than silica in dilute HF, and Ge slower than Si in H₂O₂.", {"for": ["OH⁻", "H₃O⁺ (hydrolysis)"], "about": "Water's own path also runs in such a bath, so a barrier above water's doesn't mean that this etchant slows the step."}, {"for": ["H₃O⁺ (hydrolysis)"], "about": "H₃O⁺ has to stay beside the bond, and one of its own few waters attacks, so its barrier is probably higher than in a bath. "}], "members": [{"member": "water", "ωB97M-V": 25.6, "PBE0-D3(BJ)": 27.6, "r²SCAN-D4": 27.3, "LC-ωPBE-D3(BJ)": 26.7, "ωB97M-V in C-PCM": 29.5}, {"member": "OH⁻", "ωB97M-V": 36.7, "PBE0-D3(BJ)": 38.7, "r²SCAN-D4": 35.2, "LC-ωPBE-D3(BJ)": 42.0, "ωB97M-V in C-PCM": 33.2}, {"member": "H₃O⁺ (hydrolysis)", "PBE0-D3(BJ)": 42.0, "r²SCAN-D4": 38.9, "LC-ωPBE-D3(BJ)": 45.2, "ωB97M-V in C-PCM": 54.3}, {"member": "HF", "ωB97M-V": 33.8, "PBE0-D3(BJ)": 37.0, "r²SCAN-D4": 32.0, "LC-ωPBE-D3(BJ)": 34.8, "ωB97M-V in C-PCM": 46.6}, {"member": "F⁻", "ωB97M-V": 39.9, "PBE0-D3(BJ)": 45.0, "r²SCAN-D4": 39.7, "LC-ωPBE-D3(BJ)": 47.2, "ωB97M-V in C-PCM": 39.7}, {"member": "HF₂⁻", "ωB97M-V": 20.9, "PBE0-D3(BJ)": 31.1, "r²SCAN-D4": 27.8, "LC-ωPBE-D3(BJ)": 29.0, "ωB97M-V in C-PCM": 24.4}]}, {"quantity": "the free energy of the whole reaction with the neutral reagent, between separate molecules with no explicit water at 25 °C, in kJ/mol", "methods_and_checks": ["Each cluster is a free molecule, whose name gives the bond that breaks after a dash, or as atoms 1 and 2 of its SMILES, and one step's rate isn't a film's etch rate. The functionals' values are def2-TZVPD single points by PySCF 2.15.1, in SMD water unless another continuum is named, on B3LYP-D4's structures, which a learned potential proposed, and with B3LYP-D4's vibrations. Any CCSD(T) is Psi4 1.11's DLPNO, with MP2's correction to the basis limit and ωB97M-V's solvation. The separate reactants are the cluster alone, and the etchant with its waters, each at 1 mol/L but for water, which is pure.", "Against eight measured equilibria, ωB97M-V's net reactions are 28 kJ/mol (109%) too favourable for the four in which HF replaces a borate's OH, and 6 (47%) off on average for the rest.", {"for": ["HF"], "about": "Against the NBS tables (Wagman et al., J. Phys. Chem. Ref. Data 11, Suppl. 2, 1982), ωB97M-V in SMD hydrates a lone HF 14 kJ/mol (43%) too weakly, and a water 4 kJ/mol (16%) too strongly, which by itself makes the side with HF too high."}], "members": [{"member": "water", "ωB97M-V": 26.5, "PBE0-D3(BJ)": 33.8, "r²SCAN-D4": 24.9, "LC-ωPBE-D3(BJ)": 29.1, "CCSD(T)": 30.1, "ωB97M-V in C-PCM": 20.0}, {"member": "HF", "ωB97M-V": -4.9, "PBE0-D3(BJ)": 5.1, "r²SCAN-D4": -7.2, "LC-ωPBE-D3(BJ)": -0.6, "CCSD(T)": -0.7, "ωB97M-V in C-PCM": -8.6}], "agreement": {"margin": 4.0, "all methods": {"on_each_member's_sign": {"agree": 1, "disagree": 1}, "on_each_pair's_order": {"agree": 1, "disagree": 0}}, "PBE0-D3(BJ) against ωB97M-V": {"on_each_member's_sign": {"agree": 1, "disagree": 1}, "on_each_pair's_order": {"agree": 1, "disagree": 0}, "mean_difference": 8.65, "mean_absolute_difference_as_percent_of_the_mean_size": 55.1, "mean_absolute_difference_in_changes_between_members_as_percent_of_their_mean_size": 8.6}, "r²SCAN-D4 against ωB97M-V": {"on_each_member's_sign": {"agree": 2, "disagree": 0}, "on_each_pair's_order": {"agree": 1, "disagree": 0}, "mean_difference": -1.95, "mean_absolute_difference_as_percent_of_the_mean_size": 12.4, "mean_absolute_difference_in_changes_between_members_as_percent_of_their_mean_size": 2.2}, "LC-ωPBE-D3(BJ) against ωB97M-V": {"on_each_member's_sign": {"agree": 1, "disagree": 0, "too_close_to_tell": 1}, "on_each_pair's_order": {"agree": 1, "disagree": 0}, "mean_difference": 3.45, "mean_absolute_difference_as_percent_of_the_mean_size": 22.0, "mean_absolute_difference_in_changes_between_members_as_percent_of_their_mean_size": 5.4}, "CCSD(T) against ωB97M-V": {"on_each_member's_sign": {"agree": 1, "disagree": 0, "too_close_to_tell": 1}, "on_each_pair's_order": {"agree": 1, "disagree": 0}, "mean_difference": 3.9, "mean_absolute_difference_as_percent_of_the_mean_size": 24.8, "mean_absolute_difference_in_changes_between_members_as_percent_of_their_mean_size": 1.9}, "ωB97M-V in C-PCM against ωB97M-V": {"on_each_member's_sign": {"agree": 2, "disagree": 0}, "on_each_pair's_order": {"agree": 1, "disagree": 0}, "mean_difference": -5.1, "mean_absolute_difference_as_percent_of_the_mean_size": 32.5, "mean_absolute_difference_in_changes_between_members_as_percent_of_their_mean_size": 8.9}}}]}